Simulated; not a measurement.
{"material": "amorphous SiO₂/largely crystalline HfO₂ with an oxide layer of 50% B and 50% Bi", "family": "dipole layers between amorphous silica and largely crystalline hafnia", "design": {"dopant": "Bi", "codopant": "B", "share": 50}, "added_cations_1e14_per_cm2": {"B": 3.63, "Bi": 3.63}, "method": "Learned potentials made this structure. NEP89 quenched the two films, and PET-MAD relaxed them, and then, with every mass set to 25 u, melted the middle of the stack at 5000 K, held it at 3200 K for 4.5 ps, cooled it to 1400 K in 9 ps and then to 100 K, and relaxed it. r²SCAN at 500 eV (PAW, Γ point, dipole correction) then relaxed it for up to 12 steps, towards 0.12 eV/Å. Atoms tagged 0 stayed where the potentials put them, and those tagged 2 moved as one body. The undoped stacks' and crystalline oxides' values were calculated beforehand in the DFT code, with the same PAW files. A threshold shift is the vacuum step of a blank, which is the same stack with a layer of HfO₂, less this stack's.", "check_against_measurements": "This method missed its check: for six elements, differences between mean shifts were 0.32 V off, where 0.25 was allowed and predicting no change gives 0.44. That supports a large change's direction, and not its size. The other quantities are unchecked. No measured shift was compared for B. No measured shift was compared for Bi.", "limits": "There is no silicon channel, gate metal or fixed charge, and the layer was put at the interface by hand. The potentials have no explicit long-range electrostatics. PET-MAD's energies favour large dipoles more than r²SCAN's do, so it probably exaggerates differences between layers. The slab's free faces can set its gap. The melt's height is fixed by an assumed volume for each oxide, which the added thickness mostly repeats.", "note": "This is one small glass. Its step scatters from glass to glass by 0.6 to 1.2 V, depending on the layer, so only the mean of many is a prediction. A state's shares are as the DFT code divides it among the atoms, and another division would give other shares.", "zero_of_the_shifts": "The blank only adds HfO₂ to HfO₂, which should shift nothing, yet its vacuum step lies 0.26 ± 0.05 V from that of the stack with no layer, for an unknown cause. So the zero of these shifts is unsure by about that much, and those from the blank were mostly more negative than the measured ones.", "threshold_shift_of_all_cells_V": {"mean": -0.601, "standard_error": 0.066, "cells": 128, "mean_from_the_stack_with_no_layer": -0.336}, "r2SCAN": {"vacuum_step_hafnia_less_silica_eV": -0.136, "slab_gap_eV": 2.587, "highest_filled_state_shares": {"O": 0.96, "Si": 0.0, "Hf": 0.04, "Bi": 0.0, "B": 0.0}, "lowest_empty_state_shares": {"O": 0.4, "Si": 0.0, "Hf": 0.09, "Bi": 0.49, "B": 0.02}, "threshold_shift_V": -1.482, "largest_force_left_eV_per_angstrom": 0.117, "dopants": {"B": {"effective_coordination_number": 3.22, "oxygen_bond_angstrom": 1.403, "share_of_its_oxygens_on_Si": 0.42, "share_of_its_oxygens_on_Hf": 0.42}, "Bi": {"effective_coordination_number": 3.39, "oxygen_bond_angstrom": 2.187, "share_of_its_oxygens_on_Si": 0.23, "share_of_its_oxygens_on_Hf": 0.69}}, "Si_O_Si_bridges": 43, "oxygens_on_one_Si": 10, "O_O_bonds": 0}, "structure_from_the_learned_potentials": {"cell_angstrom": [10.5, 10.5, 29.0], "elements": "O O O O Si O Si O O O O O Si O O Si Si Si O Si Si O O O Si O Si O O Si O O O Si O O O O O Si Si O O Si O O O O O Si Si O O O O O O Si Si O Si O O O Si Si O O Si O O Si O O Hf Hf O O O O O O O O O Hf Hf O Hf O Hf Hf Hf Hf O O Hf O Hf O O O O O O O O Hf Hf O Hf Hf Hf O O O Hf O O O O O O Hf O Hf O O O O O O Hf Hf O O O Hf O O O O Hf Hf Bi B Bi Bi O O B O O O B Bi O O B O O O O O", "tags": "10110000110111101011100100001110110111110001000101110100000011100101001011211212112221121211122221221211121222221122222121121111121221211112221211111111111111111111", "positions_angstrom": [[3.931, 8.052, 10.331], [8.443, 6.073, 7.746], [6.044, 4.925, 12.215], [5.436, 9.946, 11.777], [9.724, 2.888, 8.227], [2.887, 0.908, 7.932], [4.263, 3.494, 6.9], [10.034, 6.24, 5.736], [1.205, 9.394, 9.708], [0.347, 0.098, 11.669], [4.219, 4.968, 6.233], [9.901, 6.569, 10.155], [3.463, 1.796, 9.167], [4.168, 5.362, 10.503], [0.876, 7.86, 12.031], [7.697, 0.242, 5.757], [1.665, 0.108, 10.717], [8.454, 5.959, 6.113], [7.087, 1.51, 11.093], [0.713, 6.494, 11.096], [4.412, 4.789, 12.02], [3.634, 6.554, 8.094], [2.22, 6.694, 5.93], [9.44, 4.956, 16.16], [1.938, 1.7, 6.845], [7.77, 4.581, 5.522], [6.352, 8.117, 6.017], [4.83, 7.526, 5.872], [7.531, 5.603, 10.041], [5.971, 0.433, 10.626], [8.467, 3.795, 11.724], [3.028, 2.708, 6.144], [8.929, 8.87, 9.012], [8.962, 5.621, 9.218], [8.655, 2.882, 7.04], [9.2, 2.07, 9.603], [5.978, 7.384, 11.587], [2.858, 10.365, 11.808], [2.145, 1.589, 10.175], [8.528, 2.234, 11.083], [7.491, 9.409, 8.4], [9.236, 10.458, 5.313], [0.541, 7.594, 7.831], [0.383, 9.306, 12.676], [6.641, 9.567, 5.284], [3.904, 3.24, 8.492], [10.012, 4.357, 8.862], [6.636, 9.888, 9.626], [6.643, 8.289, 7.599], [3.46, 6.612, 9.71], [6.967, 6.091, 11.507], [3.738, 8.469, 12.996], [7.672, 0.173, 7.391], [9.338, 9.112, 13.078], [0.144, 10.117, 7.598], [0.609, 8.67, 5.43], [5.844, 3.1, 6.729], [0.024, 8.908, 8.679], [0.727, 7.261, 6.23], [7.322, 1.73, 5.205], [8.579, 7.705, 13.456], [4.029, 3.241, 12.366], [1.898, 6.425, 10.029], [1.306, 0.767, 5.673], [0.179, 10.134, 5.968], [4.772, 8.452, 11.69], [0.671, 2.4, 7.646], [8.27, 6.62, 12.304], [3.73, 6.478, 6.497], [7.495, 7.1, 5.471], [4.764, 1.212, 9.894], [7.357, 3.101, 6.111], [2.655, 4.091, 18.285], [8.481, 8.07, 16.807], [7.489, 6.975, 23.367], [9.99, 6.89, 16.26], [1.742, 4.75, 15.089], [8.637, 1.726, 23.795], [2.826, 6.857, 19.006], [8.963, 3.477, 21.982], [5.421, 4.14, 17.32], [10.282, 8.702, 20.153], [3.387, 5.222, 23.792], [0.989, 3.473, 21.789], [0.95, 8.725, 23.748], [0.521, 0.034, 19.6], [2.009, 3.404, 16.466], [8.638, 8.724, 23.795], [7.752, 10.274, 18.0], [6.238, 3.478, 21.782], [1.88, 6.255, 13.836], [2.585, 7.972, 17.151], [0.992, 7.069, 19.742], [7.49, 3.475, 23.368], [3.393, 8.729, 23.791], [6.197, 8.727, 23.736], [4.829, 8.728, 22.262], [1.471, 7.473, 15.493], [10.081, 8.726, 22.273], [3.392, 1.726, 23.791], [3.492, 2.47, 15.388], [3.708, 3.475, 21.974], [2.046, 9.353, 18.916], [0.298, 5.207, 19.988], [2.116, 1.394, 19.309], [3.713, 6.976, 21.982], [4.578, 1.494, 17.68], [4.828, 1.727, 22.261], [7.492, 10.474, 23.368], [0.948, 1.727, 23.75], [10.08, 1.726, 22.274], [2.242, 3.474, 23.372], [3.713, 0.124, 19.01], [3.738, 9.668, 16.983], [8.962, 6.979, 21.977], [6.192, 5.226, 23.739], [2.242, 6.975, 23.372], [6.239, 6.974, 21.78], [0.991, 6.978, 21.788], [0.897, 1.918, 15.614], [3.712, 10.478, 21.975], [0.323, 3.183, 17.791], [5.05, 4.554, 19.878], [2.247, 10.475, 23.373], [4.732, 9.002, 19.912], [5.685, 2.789, 18.958], [9.039, 3.741, 14.176], [10.271, 1.861, 20.157], [9.768, 0.221, 17.909], [0.945, 5.23, 23.74], [6.474, 10.003, 16.442], [8.635, 5.228, 23.791], [4.826, 5.225, 22.264], [1.15, 3.311, 19.65], [6.196, 1.728, 23.735], [3.712, 0.222, 14.035], [7.276, 1.617, 18.512], [4.327, 5.624, 18.392], [7.216, 8.14, 14.176], [8.965, 10.475, 21.982], [0.991, 10.474, 21.792], [6.24, 10.475, 21.782], [4.811, 0.698, 15.835], [10.076, 5.229, 22.267], [2.594, 1.997, 13.402], [5.8, 8.338, 19.318], [5.487, 4.0, 15.167], [9.578, 2.072, 16.552], [9.275, 1.929, 12.573], [0.881, 5.414, 12.289], [8.591, 4.697, 15.105], [5.662, 7.158, 18.663], [6.997, 9.026, 19.229], [0.6, 7.363, 17.812], [2.989, 9.703, 13.159], [6.504, 7.753, 16.077], [7.34, 5.208, 15.118], [4.715, 1.567, 20.139], [8.948, 3.24, 12.911], [9.738, 6.939, 14.301], [3.63, 5.728, 13.108], [3.879, 6.603, 16.592], [1.616, 9.577, 13.708], [6.188, 2.047, 15.3]]}, "structure_after_r2SCAN": {"cell_angstrom": [10.5, 10.5, 29.0], "elements": "O O O O Si O Si O O O O O Si O O Si Si Si O Si Si O O O Si O Si O O Si O O O Si O O O O O Si Si O O Si O O O O O Si Si O O O O O O Si Si O Si O O O Si Si O O Si O O Si O O Hf Hf O O O O O O O O O Hf Hf O Hf O Hf Hf Hf Hf O O Hf O Hf O O O O O O O O Hf Hf O Hf Hf Hf O O O Hf O O O O O O Hf O Hf O O O O O O Hf Hf O O O Hf O O O O Hf Hf Bi B Bi Bi O O B O O O B Bi O O B O O O O O", "tags": "10110000110111101011100100001110110111110001000101110100000011100101001011211212112221121211122221221211121222221122222121121111121221211112221211111111111111111111", "positions_angstrom": [[3.971, 7.991, 10.313], [8.443, 6.073, 7.746], [6.034, 4.898, 12.218], [5.469, 9.897, 11.762], [9.724, 2.888, 8.227], [2.887, 0.908, 7.932], [4.263, 3.494, 6.9], [10.034, 6.24, 5.736], [1.224, 9.361, 9.687], [0.375, -0.035, 11.695], [4.219, 4.968, 6.233], [9.894, 6.58, 10.092], [3.448, 1.79, 9.177], [4.181, 5.304, 10.485], [0.898, 7.721, 11.982], [7.697, 0.242, 5.757], [1.686, 0.04, 10.731], [8.454, 5.959, 6.113], [7.059, 1.495, 11.062], [0.709, 6.392, 11.016], [4.409, 4.706, 12.004], [3.634, 6.554, 8.094], [2.22, 6.694, 5.93], [9.51, 4.736, 16.157], [1.938, 1.7, 6.845], [7.77, 4.581, 5.522], [6.352, 8.117, 6.017], [4.83, 7.526, 5.872], [7.532, 5.502, 10.018], [5.951, 0.411, 10.616], [8.439, 3.706, 11.779], [3.028, 2.708, 6.144], [8.927, 8.883, 9.013], [8.955, 5.601, 9.202], [8.655, 2.882, 7.04], [9.194, 2.062, 9.588], [6.062, 7.35, 11.534], [2.89, 10.248, 11.785], [2.142, 1.535, 10.193], [8.511, 2.186, 11.065], [7.491, 9.409, 8.4], [9.236, 10.458, 5.313], [0.541, 7.594, 7.831], [0.444, 9.15, 12.671], [6.641, 9.567, 5.284], [3.904, 3.24, 8.492], [10.012, 4.357, 8.862], [6.607, 9.881, 9.6], [6.643, 8.289, 7.599], [3.474, 6.559, 9.705], [6.987, 6.01, 11.487], [3.831, 8.363, 12.963], [7.672, 0.173, 7.391], [9.425, 8.926, 13.153], [0.144, 10.117, 7.598], [0.609, 8.67, 5.43], [5.844, 3.1, 6.729], [0.024, 8.908, 8.679], [0.727, 7.261, 6.23], [7.322, 1.73, 5.205], [8.692, 7.484, 13.441], [4.061, 3.151, 12.329], [1.907, 6.366, 9.967], [1.306, 0.767, 5.673], [0.179, 10.134, 5.968], [4.831, 8.388, 11.657], [0.671, 2.4, 7.646], [8.338, 6.483, 12.235], [3.73, 6.478, 6.497], [7.495, 7.1, 5.471], [4.742, 1.19, 9.893], [7.357, 3.101, 6.111], [2.705, 3.532, 18.22], [8.531, 7.749, 16.768], [7.667, 6.18, 23.234], [10.063, 6.633, 16.203], [1.669, 4.406, 14.921], [8.815, 0.931, 23.661], [2.975, 6.267, 18.985], [9.141, 2.682, 21.848], [5.592, 3.594, 17.32], [10.502, 7.93, 19.991], [3.565, 4.427, 23.659], [1.167, 2.678, 21.656], [1.128, 7.93, 23.614], [0.705, -0.705, 19.483], [1.982, 3.118, 16.38], [8.816, 7.929, 23.662], [7.903, 9.719, 17.853], [6.416, 2.683, 21.649], [1.76, 5.971, 13.761], [2.753, 7.402, 17.064], [1.104, 6.233, 19.622], [7.667, 2.68, 23.235], [3.571, 7.934, 23.658], [6.374, 7.932, 23.603], [5.007, 7.933, 22.128], [1.568, 7.208, 15.412], [10.258, 7.931, 22.139], [3.57, 0.931, 23.657], [3.56, 2.264, 15.406], [3.886, 2.68, 21.84], [2.211, 8.776, 18.616], [0.359, 4.415, 19.908], [2.289, 0.722, 19.266], [3.891, 6.181, 21.848], [4.692, 0.986, 17.593], [5.006, 0.932, 22.128], [7.67, 9.679, 23.235], [1.126, 0.932, 23.616], [10.258, 0.932, 22.14], [2.42, 2.679, 23.238], [3.898, -0.491, 18.845], [4.014, 9.045, 16.826], [9.139, 6.184, 21.843], [6.37, 4.431, 23.606], [2.42, 6.18, 23.239], [6.417, 6.179, 21.647], [1.169, 6.183, 21.654], [1.052, 1.544, 15.429], [3.89, 9.683, 21.841], [0.372, 2.572, 17.671], [5.139, 3.931, 19.859], [2.425, 9.68, 23.24], [4.828, 8.338, 19.75], [5.871, 2.193, 18.935], [9.008, 3.487, 14.218], [10.4, 1.088, 20.012], [9.957, -0.428, 17.735], [1.122, 4.435, 23.607], [6.613, 9.624, 16.31], [8.812, 4.433, 23.658], [5.004, 4.43, 22.13], [1.257, 2.553, 19.548], [6.374, 0.933, 23.602], [3.745, 0.064, 14.008], [7.48, 1.103, 18.356], [4.464, 5.038, 18.379], [7.327, 7.842, 14.181], [9.143, 9.68, 21.849], [1.169, 9.68, 21.659], [6.418, 9.68, 21.649], [4.961, 0.3, 15.746], [10.254, 4.434, 22.134], [2.634, 1.858, 13.406], [5.921, 7.744, 19.161], [5.521, 3.633, 15.18], [9.735, 1.39, 16.405], [9.277, 1.793, 12.51], [0.818, 5.233, 12.123], [8.609, 4.444, 15.165], [5.845, 6.541, 18.525], [7.068, 8.5, 19.05], [0.814, 6.578, 17.68], [3.042, 9.56, 13.139], [6.527, 7.334, 16.01], [7.365, 4.976, 15.203], [4.958, 0.837, 20.009], [8.928, 3.078, 12.929], [9.874, 6.652, 14.208], [3.557, 5.614, 13.06], [3.953, 5.91, 16.53], [1.68, 9.396, 13.688], [6.25, 1.681, 15.172]]}, "run_times": ["melt and quench of 2 cells with the learned potential PET-MAD, 64 runs (164 atoms): 2,165 to 8,249 s each on 4 vCPUs (AMD EPYC, Intel Xeon).", "r²SCAN relaxation, 128 runs (164 atoms): 113 to 926 s each on 16 vCPUs (AMD EPYC, Intel Xeon).", "HSE06 single point, 4 runs (164 atoms): 850 to 1,168 s each on 16 vCPUs (Intel Xeon)."]}